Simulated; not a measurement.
{"formula": "LaRu2B2", "space_group": "Fddd", "property": "Bader charges", "method": {"name": "r²SCAN, with Bader's analysis of the density", "program": "our DFT code", "known_error": "In our tests on over 100 crystals, our DFT code's and VASP's mean charges of an element differed by 0.01 e in the median, and by about 0.3 e at most, in perchlorates, where our DFT code's match a calculation with all the electrons."}, "notes": ["A Bader charge is not an oxidation state: in a salt it's usually smaller, and in an alloy it also counts how the atoms share the space.", "Our own script averages the atoms' charges, and gives any maximum of the density on a bond between two like atoms of a non-metal or metalloid to those atoms.", "Electrons between the atoms, as in an electride, count as an atom's unless the density has a maximum there."], "values": {"mean_charges_e": {"La": 1.58, "Ru": -0.44, "B": -0.35}, "mean_basin_volumes_Å3": {"La": 20.5, "Ru": 17.6, "B": 10.0}}, "structure": {"origin_choice": 2, "cell": {"a": 6.502, "b": 9.17, "c": 10.144}, "sites": [["La", "8a", 0.125, 0.125, 0.125], ["Ru", "16g", 0.125, 0.125, 0.4883], ["B", "16f", 0.125, 0.4471, 0.125]], "relaxed_in": "r²SCAN", "starting_structure": "a calculated one from the Open Quantum Materials Database"}, "ground_state": {"method": "r²SCAN", "program": "our DFT code", "energy_above_hull_meV_per_atom": 0, "magnetic_order": "none"}, "run_times": {"this_property": ["Our DFT code, r²SCAN single point with Bader charges (10 atoms, 576 k-points): 53 s on 4 vCPUs (AMD EPYC)."]}}